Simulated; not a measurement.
{"formula": "ZrSe2.667S0.333", "space_group": "P2_1/m", "property": "random alloy", "of": {"alloy": "Zr(Se1-xSx)3", "x": 0.111}, "method": {"name": "r²SCAN+rVV10 on a special quasirandom cell of 96 atoms, at 0 K and without the entropy of mixing; the gap is HSE06's without spin–orbit coupling, self-consistent on one k-point, plus what a dense mesh adds in the end members, and with degenerate band edges averaged", "program": "The DFT code, and icet 4.0 for the arrangement", "known_error": "In our tests on 150 semiconductors to which it gave 1 to 4 eV, HSE06 missed the measured gap by 0.3 eV on average, and was up to about 1 eV too narrow in ionic ones; in 15 alloys, mostly of tetrahedral semiconductors, its bowing was 0.2 eV off on average."}, "notes": ["The distances are means over each shared site's 1 or 4 nearest atoms.", "S is spread evenly over 3 kinds of site, though real atoms may prefer one.", "Coordinates of k are in the reciprocal axes of the conventional cell."], "values": {"band_gap_eV": 1.16, "band_gap_with_spin_orbit_eV": 1.12, "gap_type": "indirect", "valence_top_at": "near k = (0.1, 0, −0.01)", "conduction_bottom_at": "zone-boundary point k = (0.5, 0, 0)", "least_direct_gap_eV": 1.44, "gaps_to_the_conduction_edge_at_other_points_eV": {"zone-boundary point k = (0.5, 0, −0.5)": 1.23, "zone-boundary point k = (0, 0, 0.5)": 1.35}, "bowing_at_this_x_eV": 0.28, "end_members_gaps_in_this_structure_eV": {"ZrSe3": 1.04, "ZrS3": 2.04}, "mixing_energy_meV_per_atom": 5.3, "interaction_parameter_eV_per_shared_site": 0.071, "formation_energy_eV_per_atom": -1.26, "density_g_per_cm3": 5.45, "volume_Å3_per_atom": 23.8, "volume_above_vegards_law_percent": 0.4, "mean_nearest_neighbour_distances_Å": {"Zr–Se": 2.8, "Zr–S": 2.74, "Se–Se": 2.35, "Se–S": 2.22, "S–S": 2.08}}, "structure": {"cell": {"a": 5.41, "b": 3.748, "c": 9.471, "beta": 97.49}, "sites": [["Zr", "2e", 0.2147, 0.25, 0.3439], [{"Se": 0.889, "S": 0.111}, "2e", 0.0415, 0.25, 0.826], [{"Se": 0.889, "S": 0.111}, "2e", 0.6155, 0.25, 0.8316], [{"Se": 0.889, "S": 0.111}, "2e", 0.7372, 0.25, 0.4457]], "relaxed_in": "r²SCAN+rVV10", "starting_structure": "one between the relaxed ZrSe3 and ZrS3, both begun in the structure of ZrSe3, which is a measured one from the Crystallography Open Database"}, "ground_state": {"method": "r²SCAN+rVV10", "program": "dft", "energy_above_hull_meV_per_atom": 12}, "notes_on_the_results": {"notes": ["The gap with spin–orbit coupling is HSE06's, less the 0.04 eV that the coupling takes from r²SCAN+rVV10's gap in this cell.", "The bowing is of the gap from near k = (0.1, 0, −0.01) to zone-boundary point k = (0.5, 0, 0), which is 1.04 eV in ZrSe3 and 2.41 in ZrS3.", "Among measured and predicted phases the hull is of ZrSe3 (P2_1/m) and ZrSe2S (P2_1/m), and lies 7 meV per atom below the end members in this structure, from which the mixing energy is taken.", "The structure is the supercell's average, in ZrSe3's symmetry, and the atoms lie up to 0.18 Å from its sites. A learned potential took the relaxation's first steps, and DFT finished it.", "The formation energy is relative to ω-Zr (lower in r²SCAN+rVV10 than its usual form), orthorhombic S₈ and trigonal Se."]}, "run_times": {"this_property": ["r²SCAN+rVV10 single point, 2 runs (8 atoms): 15 s (48 k-points, spin-polarised) and 30 s (256 k-points) on 4 vCPUs (Intel Xeon).", "r²SCAN+rVV10 relaxation, 2 runs (8 atoms): 8 s (210 k-points, 4 steps) and 18 s (96 k-points, 8 steps) on 16 vCPUs.", "r²SCAN+rVV10 single point with band energies (8 atoms, 120 k-points, bands at 191 k-points): 10 s on 16 vCPUs (Intel Xeon).", "r²SCAN+rVV10 single point with band energies, 3 runs (8 atoms, 120 k-points): from 14 s (bands at 11 k-points) to 23 s (bands at 29 k-points) on 4 vCPUs (Intel Xeon), summing to 54 s.", "The learned potential PET-MAD, first guess at the structure, which DFT may not use (8 atoms): 13 s on 4 vCPUs (Intel Xeon).", "r²SCAN+rVV10 single point, 4 runs (8 atoms): from 15 s to 24 s (both of those: 96 k-points) on 4 vCPUs (Intel Xeon), summing to 81 s.", "r²SCAN+rVV10 relaxation, 3 runs (8 atoms): from 11 s (60 k-points, 4 steps) to 20 s (60 k-points, 8 steps) on 4 vCPUs (Intel Xeon), summing to 47 s.", "r²SCAN+rVV10 relaxation, 2 runs: 5 s (8 atoms, 210 k-points, 3 steps) and 4.3 min (96 atoms, 2×2×2 k-mesh, 6 steps) on 16 vCPUs.", "r²SCAN+rVV10 single point with band energies, 2 runs: 3 s (8 atoms, 60 k-points, bands at 125 k-points) and 74 s (96 atoms, 1 k-point, bands at 4 k-points) on 16 vCPUs.", "r²SCAN+rVV10 single point with band energies, 4 runs (8 atoms): from 7 s (60 k-points, bands at 10 k-points) to 14 s (60 k-points, bands at 38 k-points) on 4 vCPUs (Intel Xeon), summing to 41 s.", "The learned potential PET-MAD, relaxations of the shaken end members, with the choice of their supercell (96 atoms): 33 s on 4 vCPUs (Intel Xeon).", "HSE06 single point with band energies, 4 runs (8 atoms, bands at 4 k-points): from 10 s (96 k-points) to 54 s (80 k-points) on 16 vCPUs, summing to 98 s.", "icet and the learned potential PET-MAD, search for a special quasirandom structure, and its relaxation to start DFT from (96 atoms): 74 s on 4 vCPUs (AMD EPYC).", "r²SCAN+rVV10+SOC single point with band energies, 2 runs (8 atoms, 12 k-points, bands at 4 k-points): 17 to 27 s each on 4 vCPUs (Intel Xeon).", "r²SCAN+rVV10+SOC single point with band energies (96 atoms, 1 k-point, bands at 2 k-points): 5.5 min on 16 vCPUs (Intel Xeon).", "HSE06 single point with unfolded bands (96 atoms, 1 k-point, bands at 4 k-points): 48 min on 32 vCPUs (Intel Xeon).", "Together these used 29 vCPU-hours.", "Its runs, timed or not, include those on its pure end members."]}}